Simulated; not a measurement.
{"material": "amorphous Si₈₉Zr₁₁ oxide", "family": "silicate glasses and oxynitrides", "design": {"base": "Si", "second": "Zr", "second_percent": 11, "third": null, "third_percent": 0, "fourth": null, "fourth_percent": 0, "nitrogen": 0}, "nominal_atomic_percent": {"O": 66.67, "Si": 29.67, "Zr": 3.67}, "method": "One cell of this glass, which learned potentials quenched from the melt and DFT then relaxed. One cell's values scatter about the glass's. Springs kept the hot anions from pairing. So fast a quench leaves more disorder than a real glass has, and the composition may really crystallise or unmix. VASP then calculated the cells in r²SCAN+rVV10 at one k-point, without spin. A cell counts as relaxed if no force is over 0.15 eV/Å. A learned potential proposes how the ions follow a strain or a field, and directions in which it slides are pinned. That can leave one cell's modulus a fifth too high. The moduli are Voigt's averages, an upper bound. Neighbours are counted within 1.32 times the cation's usual distance to its three nearest anions, and their means are over the cations. The mean bond length averages each kind of bond's median. The formation energy is from the elements' crystals and molecules, whose runs had their own cutoff and k-meshes, with no correction. The electrons' responses are plain r²SCAN's. The spectrum is of independent electrons on a finer mesh, with the empty bands raised by HSE06's shift. Tauc's line is fitted where α is 30,000 to 100,000 per cm, and no gap is given where it ends well below the cells' lowest transitions. The index is at 633 nm, from ε∞ in a finite field, with that spectrum's dispersion.", "check_against_measurements": {"summary": "Against measurements on dense films and bulk glasses of oxides and oxynitrides, this method's mean error, and its root-mean-square error in a change, were: density 1% low and 5% (45 cases); Young's modulus 18% low and 21% (29 cases); index 1% high and 3% (34 cases); dielectric constant κ 3% low and 37% (76 cases); Tauc gap 13% low and 23% (31 cases, and 1 with no value). Over amorphous materials of all sorts, they were 1% high and 2% for 50 bond lengths, and 1% high and 13% for 53 coordination numbers. No formation energy or thermal conductivity was compared.", "properties": {"density": {"bar": "met", "least_change_taken_as_resolved": "12%"}, "Young's modulus": {"bar": "missed, with an error in a change of 21% (23% among films), against a bar of 11% and 64% for predicting no change", "least_change_taken_as_resolved": "26%"}, "refractive index": {"bar": "missed, with an error in a change of 4.1% among films, against a bar of 3.5% and 19% for predicting no change", "least_change_taken_as_resolved": "7%"}, "dielectric constant κ": {"bar": "missed, with an error in a change of 37% (45% among films), against a bar of 15% and 90% for predicting no change", "least_change_taken_as_resolved": "57%"}, "Tauc gap": {"bar": "missed, with an error in a change of 23%, against a bar of 9% and 39% for predicting no change", "least_change_taken_as_resolved": "26%"}, "mean bond length": {"bar": "missed, with an error in a change of 2.7% among films, against a bar of 2% and 22% for predicting no change", "least_change_taken_as_resolved": "4%"}, "mean coordination number": {"bar": "missed, with an error in a change of 13% (15% among films), against a bar of 10% and 69% for predicting no change", "least_change_taken_as_resolved": "17%"}}}, "atoms_in_the_cell": {"O": 68, "Si": 30, "Zr": 4}, "density_g_per_cm3": 2.492, "youngs_modulus_gpa": 76.768, "mean_coordination": 4.206, "mean_bond_length_angstrom": 1.688, "formation_energy_ev_per_atom": -3.025, "static_dielectric_constant": 4.757, "refractive_index": 1.526, "tauc_gap_ev": 5.266, "bulk_modulus_gpa": 47.931, "shear_modulus_gpa": 31.129, "electronic_dielectric_constant": 2.298, "hse06_gap_between_levels_at_gamma_ev": 5.59, "failures": [], "structure_from_the_learned_potential": {"cubic_cell_side_angstrom": 11.55, "positions_angstrom": {"O": [[1.489, 3.707, 5.811], [4.912, 11.33, 8.663], [2.947, 4.895, 1.324], [0.577, 3.777, 1.224], [8.299, 8.295, 9.55], [1.489, 7.008, 1.737], [6.257, 5.48, 3.956], [0.106, 1.051, 9.474], [8.266, 5.947, 2.38], [3.832, 2.236, 9.347], [2.654, 10.107, 4.146], [1.24, 5.745, 11.067], [5.148, 9.786, 3.787], [1.659, 1.518, 7.38], [9.451, 1.109, 10.697], [6.309, 4.042, 6.042], [8.355, 2.126, 6.0], [0.411, 1.387, 5.064], [7.028, 8.251, 4.752], [8.14, 1.606, 3.531], [4.292, 11.353, 5.919], [4.068, 9.571, 10.563], [6.058, 1.764, 7.29], [5.535, 9.013, 6.794], [0.451, 10.723, 7.739], [0.278, 10.259, 5.176], [5.982, 7.732, 10.712], [2.121, 8.7, 6.28], [0.898, 8.07, 3.986], [3.645, 3.781, 7.387], [3.752, 2.316, 5.244], [2.493, 2.72, 2.836], [10.349, 10.322, 9.607], [9.67, 0.111, 5.155], [2.465, 11.306, 9.287], [5.011, 2.993, 0.182], [3.873, 7.527, 9.003], [11.158, 0.028, 3.007], [7.355, 9.792, 0.021], [5.853, 5.173, 1.446], [9.683, 10.348, 1.229], [10.848, 2.838, 6.96], [5.575, 6.516, 6.251], [0.735, 8.371, 8.901], [4.069, 0.596, 3.35], [9.447, 0.901, 8.088], [4.178, 0.512, 11.193], [9.734, 2.234, 1.56], [10.058, 8.774, 7.588], [7.661, 0.5, 1.25], [7.272, 3.064, 1.524], [2.125, 5.876, 7.004], [10.438, 7.471, 2.288], [7.02, 11.5, 5.33], [8.24, 3.35, 7.941], [10.269, 5.598, 0.54], [2.488, 2.515, 0.141], [7.803, 10.199, 7.798], [0.535, 9.434, 1.74], [5.036, 3.019, 2.896], [3.855, 4.998, 5.115], [6.127, 7.639, 2.419], [8.446, 7.479, 0.386], [3.524, 7.146, 0.006], [7.557, 9.841, 2.68], [11.116, 3.686, 10.471], [0.311, 0.253, 0.567], [7.791, 7.61, 7.119]], "Si": [[1.519, 9.259, 4.902], [0.424, 7.983, 2.44], [8.074, 10.498, 1.285], [7.49, 8.309, 10.932], [8.222, 1.848, 1.931], [11.181, 0.039, 4.592], [0.716, 2.394, 6.264], [11.203, 10.775, 1.599], [6.442, 8.918, 3.4], [11.205, 9.475, 8.468], [8.252, 0.801, 4.886], [5.453, 5.231, 5.303], [1.221, 0.359, 8.511], [11.541, 4.798, 11.523], [2.789, 4.591, 6.298], [6.474, 7.849, 6.225], [4.074, 10.868, 4.36], [9.396, 2.326, 7.371], [2.19, 3.462, 1.44], [3.965, 11.053, 9.946], [10.116, 0.365, 9.477], [3.906, 2.104, 10.939], [4.396, 7.984, 10.459], [5.738, 3.548, 1.517], [7.061, 2.928, 6.853], [9.365, 6.629, 1.4], [8.482, 8.76, 8.019], [6.644, 6.096, 2.519], [2.355, 6.249, 0.624], [3.838, 2.178, 3.643]], "Zr": [[3.978, 1.853, 7.308], [2.273, 7.596, 7.869], [6.076, 10.88, 7.043], [11.0, 1.994, 0.095]]}}, "structure_relaxed_by_dft": {"cubic_cell_side_angstrom": 11.522, "positions_angstrom": {"O": [[1.49, 3.662, 5.818], [4.836, 11.347, 8.624], [2.968, 4.867, 1.305], [0.566, 3.796, 1.257], [8.356, 8.125, 9.541], [1.536, 6.981, 1.772], [6.16, 5.456, 3.901], [0.082, 1.049, 9.433], [8.232, 5.968, 2.443], [3.715, 2.216, 9.302], [2.642, 10.172, 4.183], [1.232, 5.746, 11.069], [5.15, 9.806, 3.767], [1.681, 1.467, 7.37], [9.419, 1.086, 10.692], [6.285, 4.067, 6.021], [8.315, 2.143, 5.987], [0.448, 1.343, 5.061], [7.011, 8.227, 4.705], [8.054, 1.63, 3.517], [4.305, 11.39, 5.91], [4.137, 9.547, 10.543], [6.054, 1.796, 7.315], [5.498, 9.028, 6.722], [0.433, 10.68, 7.721], [0.245, 10.202, 5.191], [6.017, 7.681, 10.703], [2.165, 8.728, 6.314], [0.979, 8.06, 4.008], [3.647, 3.786, 7.362], [3.82, 2.362, 5.207], [2.465, 2.718, 2.855], [10.304, 10.278, 9.585], [9.645, 0.155, 5.127], [2.407, 11.199, 9.334], [4.984, 3.029, 0.085], [3.914, 7.5, 8.977], [11.148, 11.515, 2.996], [7.411, 9.781, 11.448], [5.871, 5.182, 1.367], [9.696, 10.303, 1.187], [10.829, 2.781, 6.963], [5.51, 6.527, 6.201], [0.724, 8.335, 8.899], [4.095, 0.628, 3.32], [9.371, 0.886, 8.072], [4.16, 0.525, 11.167], [9.724, 2.212, 1.581], [10.011, 8.747, 7.548], [7.654, 0.482, 1.242], [7.25, 3.042, 1.438], [2.085, 5.875, 6.976], [10.459, 7.436, 2.366], [7.022, 11.46, 5.36], [8.234, 3.377, 7.924], [10.232, 5.589, 0.599], [2.454, 2.5, 0.161], [7.723, 10.113, 7.922], [0.57, 9.392, 1.734], [5.004, 3.04, 2.789], [3.795, 5.01, 5.077], [6.071, 7.634, 2.384], [8.452, 7.498, 0.472], [3.536, 7.14, 0.007], [7.558, 9.779, 2.613], [11.067, 3.689, 10.475], [0.345, 0.246, 0.55], [7.729, 7.576, 7.091]], "Si": [[1.543, 9.269, 4.932], [0.476, 7.959, 2.474], [8.088, 10.459, 1.232], [7.529, 8.254, 10.909], [8.194, 1.844, 1.911], [11.158, 0.019, 4.581], [0.726, 2.345, 6.267], [11.209, 10.732, 1.581], [6.419, 8.909, 3.359], [11.158, 9.431, 8.446], [8.218, 0.827, 4.871], [5.394, 5.228, 5.271], [1.216, 0.326, 8.509], [11.499, 4.805, 0.007], [2.766, 4.586, 6.282], [6.432, 7.844, 6.173], [4.086, 10.895, 4.351], [9.358, 2.318, 7.358], [2.173, 3.456, 1.457], [3.938, 11.022, 9.936], [10.063, 0.35, 9.451], [3.855, 2.109, 10.89], [4.437, 7.954, 10.44], [5.726, 3.56, 1.421], [7.037, 2.969, 6.855], [9.359, 6.629, 1.479], [8.45, 8.676, 8.028], [6.6, 6.094, 2.493], [2.377, 6.234, 0.633], [3.852, 2.208, 3.606]], "Zr": [[3.976, 1.851, 7.263], [2.28, 7.577, 7.877], [6.072, 10.865, 7.074], [10.976, 1.98, 0.096]]}}, "run_times": ["melt and quench on the learned potential PET-MAD-S 1.6 (with VASP's single points, to correct its pressure), 6 runs (99 to 102 atoms): 2,711 to 7,871 s each on 4 vCPUs (AMD EPYC, Intel Xeon).", "r²SCAN+rVV10 relaxation in VASP, 6 runs (99 to 102 atoms): 196 to 1,051 s each on 16 vCPUs (AMD EPYC, Intel Xeon).", "r²SCAN response to a field in VASP, 4 runs (99 to 102 atoms): 935 to 2,505 s each on 16 vCPUs (AMD EPYC, Intel Xeon).", "r²SCAN response to a field in VASP (again, by damped steps, as the Born charges had missed their sum rule) (102 atoms): 3,181 s on 16 vCPUs (AMD EPYC).", "r²SCAN+rVV10 force constants in VASP, 4 runs (99 to 102 atoms): 437 to 1,153 s each on 16 vCPUs (AMD EPYC, Intel Xeon).", "r²SCAN+rVV10 elastic constants in VASP, 6 runs (99 to 102 atoms): 756 to 1,212 s each on 16 vCPUs (AMD EPYC, Intel Xeon).", "HSE06 levels in VASP, 4 runs (99 to 102 atoms): 103 to 196 s each on 16 vCPUs (AMD EPYC, Intel Xeon).", "r²SCAN optical spectrum in VASP, 4 runs (99 to 102 atoms): 530 to 930 s each on 16 vCPUs (AMD EPYC, Intel Xeon)."]}